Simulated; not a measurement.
{"film": "amorphous In–Ga–Zn oxide (In:Ga:Zn = 5:1:3)", "defect": "one added H", "series": "Added H atoms in amorphous In–Ga–Zn oxide (In:Ga:Zn = 5:1:3), from site to site", "method": "Plane-wave PAW DFT in our DFT code, at the one k-point (¼, ¼, ¼) and at the film's own fixed lattice. r²SCAN found the structures, with the middle of a smooth cutoff at 330 eV in the searches and then at 540 eV. HSE06, DD-PBE0 and HISS are single points at those structures, at 510 eV. DD-PBE0 has 1/ε∞ = 0.255 of exact exchange, by the film's calculated ε∞, and HISS is a double range-separated hybrid. An even number of electrons was relaxed without spin, and then tested for a lower magnetic state in r²SCAN, but in the hybrids only at saddles with a narrow gap. \"HSE06, relaxed\" is no single point, but has each structure converged again in HSE06. At each charge DFT relaxed starting structures about the site, and for a full shell that stayed there a learned potential proposed more. The lowest form at the site was taken, which needn't be the lowest in the cell. Where hops were searched, it then settled, step by step, into any lower minimum that it reaches with its electrons kept, either over less than 0.2 eV or, if that minimum is no hop away, by a way no higher than its lowest hop. Values are for the settled form unless they say otherwise. H was searched throughout one sphere, of radius 3.5 Å about an O, so its forms lie at different places. At +1 it's a hydroxyl. At −1 it was searched as H⁻ on metal, and separately as a hydroxyl beside two electrons that metals trap within 4.2 Å of the H, and a level takes the lower of those in each method unless it says otherwise. That second search mostly began by drawing two metals together as the O between them made way. It had no learned potential, hops or settling, so how fast its form arises is unknown, and charge 0 wasn't started from it. A formation energy has the Fermi level at the conduction edge, counts O from ½O₂ and H from ½H₂ at rest, and has Kumagai and Oba's correction for a charge's images. A level (q/q′) is the Fermi level at which those charges tie. Levels are counted from the same method's conduction edge in the perfect cell, with its atoms at rest, so a negative one is in the gap and a positive one in the band. That edge is at Γ, from a 2×2×2 mesh. Electrons that spread over more than a quarter of the atoms are the band's, and give no value. Atoms' shares and charges, lengths and harmonic wavenumbers are r²SCAN's. A free energy adds the ideal gas and three modes for each atom that comes or goes, and no other change in the film's vibrations or edges. To see whether the glass itself had relaxed, each full shell's form was undone, with any missing O put back in the best of up to 25 holes. A form one hop away wasn't, and may include such a gain. It's the end of one of the lowest few hops, and others may end lower. In, Ga and Zn count as bonded to O within 2.65, 2.35 and 2.5 Å, and to H within 2.45, 2.2 and 2.25. A bond to O is broken or made if it passes that by 0.15 Å on both sides. Coordinates are in Å from the O, the vacant site, the H or the middle of two H.", "film's_making": "The film is modelled by 6 cubic, periodic and stoichiometric cells of 168 atoms, with no surface and no hydrogen of their own. A learned potential cooled each from a melt, at 10 K/ps from 1,900 to 700 K, at no pressure. 2 more of this film's cells were dropped for beginning to crystallise. r²SCAN relaxed the cells to zero pressure, though a cube keeps a shear stress of about 1 GPa, and aged them: it put a vacancy (neutral, and +2) or a proton at each O, or a hydride beside each metal atom, relaxed, undid that and relaxed again, and kept any form that was over 0.04 eV lower with no O–O or metal–metal bond. A wider search can still find lower ones. A sputtered or ALD film isn't made so, and its structure may differ.", "known_errors": "At 34 sites r²SCAN's search was repeated with twice the effort and another seed. Of their 60 forms, 49 kept their energy within 0.05 eV. Seven came out lower, by up to 0.4 eV (about 30% of r²SCAN's gap), and four higher, by up to 0.75. Forms in five compositions were relaxed again in cells eight times as large, in r²SCAN at the lower cutoff and with no new search. Some bare vacancies then gave their electrons to the band, and fell by 0.4 to 1.5 eV (30% of r²SCAN's gap or more), so the small cell can hold forms that a film wouldn't. They were all three neutral ones whose filled level lay within 0.3 eV of the conduction edge, three of 13 from there to 0.7, and seven of nine at +1 within 0.6, but none of 13 deeper forms. With electrons kept at the defect, 39 levels moved by 0.05 eV (root mean square; 4% of that gap), and 81 formation energies by 0.06, but 20 others, in which more than five atoms move over 0.5 Å, by 0.18 (15%). At the same structures, 16 r²SCAN levels differed in VASP by 0.04 eV, and 40 formation energies by 0.07 (root mean squares; 3 and 5% of the gap). From each method's conduction edge, 29 levels lay on average 0.57 eV higher in r²SCAN than in the RPA with G₀W₀'s edge, and 0.40 higher in HSE06 (19 and 14% of G₀W₀'s gap). DD-PBE0's and HISS's differed from the RPA's by 2 and 5% of it (root mean squares), though their gaps are 17% wider. Those tests were made before the hydroxyl was searched at −1. With about twice the starts its energy stayed within 0.05 eV at 17 of 24 sites, fell at six, by up to 0.3 eV (about 25% of r²SCAN's gap), and rose at one, by 0.4. A site then also starts from the whole cell's other minima, which lowered about one in eight, by a median of 0.3 eV and up to 1.2. Others may be missed by as much. In cells eight times as large, 20 forms with two electrons trapped beside one H were relaxed again too. Five of the nine whose filled level lay over r²SCAN's conduction edge or within 0.3 eV of it gave them to the band, but none of 11 deeper ones. With their electrons kept, their levels moved by 0.05 eV (root mean square; 3% of r²SCAN's gap). With the hydroxyl, 13 r²SCAN levels differed in VASP by 0.02 eV (2% of the gap), and 11 lay on average 0.57 eV over the RPA's, HSE06's 0.36 over, DD-PBE0's 0.04 under and HISS's 0.06 over (19, 12, 1 and 2% of G₀W₀'s gap). The correction for images puts its whole charge at the H, which by a model of two point charges lowers its level by about 0.02 eV.", "lab_check": "We found no measured thermodynamic level or formation energy of this defect in an amorphous film, so those and their trends with composition are unchecked. r²SCAN and HSE06 make H a shallow donor in crystalline ZnO, In₂O₃ and β-Ga₂O₃, as H or muonium is observed to be, while DD-PBE0 and HISS put its (+1/−1) level 0.3 eV under β-Ga₂O₃'s conduction edge. In dense amorphous InGaZnO₄ each method makes the lowest H⁺ stabler than the lowest H⁻ up to the conduction edge, in all eight cells, and in HSE06 no neutral atom was stable at any of 58 sites, as measured carriers and muons imply. A hydroxyl beside two trapped electrons, which was searched after that check, is stabler than the cell's lowest H⁺ at the edge in one of them in DD-PBE0 and HISS, and in none in r²SCAN or HSE06. With no bar set, H⁻'s filled level there (at the 50 or so sites where it stood out from the valence band) was on average 27% shallower in HSE06 than a measured state that grows with H but may be OH's, and 3 to 6% deeper in HISS and DD-PBE0. Five of hydrogen's harmonic wavenumbers in crystalline ZnO and In₂O₃ were 5.3% from measured ones in r²SCAN (root mean square, with the stretches' anharmonicity taken out), which just misses our bar of 5%. HSE06's gap of amorphous InGaZnO₄ is 21% under measured ones, and DD-PBE0's and HISS's are 8 to 9% over.", "cell": {"atoms": "In40 Ga8 Zn24 O96", "side_Å": 12.97, "film's_density_g/cm³": 6.31}, "site": "cell 2, site 135, an O that was chosen at random, apart from its cell's others", "cell's_gap_eV": {"r²SCAN": 1.18, "HSE06": 2.23, "DD-PBE0": 2.97, "HISS": 3.12, "HSE06, relaxed": 2.28}, "calculated_static_permittivity_in_the_correction": 14.3, "charges": [{"charge": "+1", "starting_structures": "55, of which 16 went to another place or bonding", "hydrogen_is": "a hydroxyl", "hydrogen": [{"nearest_O_Å": 1.002, "next_O_Å": 1.67, "between_those_O_Å": 2.67, "nearest_O's_metals": "Ga at 1.92 Å (4 O), Zn at 2.04 Å (4 O), In at 2.47 Å (6 O)", "Bader_charge_e": 0.6}], "from_the_chosen_site_Å": 2.64, "film's_change": {"furthest_move": "O by 0.45 Å", "bonds_broken": "1 Zn–O", "bonds_made": "1 In–O"}, "atoms_within_3.5_Å_xyz": "H 0.00 0.00 0.00; O -0.35 -0.77 0.54; O 0.35 1.34 -0.94; Zn -1.38 0.60 1.65; Ga 1.12 -1.99 0.78; In 1.23 -0.24 -2.19; O -2.42 0.70 -0.18; O 2.07 -1.52 -0.71; O -1.08 -0.52 -2.41; In -2.24 -1.43 -0.89; In -1.52 1.49 -1.92; In 1.12 2.60 0.61; O -0.17 2.04 2.21; O 2.71 1.33 0.91; O 2.13 -1.50 2.20", "H's_wavenumbers_cm⁻¹": [2964, 1272, 1046], "formation_energy_eV": {"r²SCAN": -1.08, "HSE06": -0.95, "DD-PBE0": -0.63, "HISS": -0.61, "HSE06, relaxed": -0.9}, "of_which_the_images'_correction_in_r²SCAN_eV": 0.09, "to_add_for_a_free_energy_eV": {"for its H, against 0.05 bar of H₂": {"100 °C": 0.45, "250 °C": 0.57}}}, {"charge": "0", "searched_without": "any start from the hydroxyl beside trapped electrons, which with one electron may be a form too, and the lowest", "starting_structures": "2, of which 2 gave electrons to the conduction band", "no_form": "r²SCAN found none here, and the hybrids weren't tried."}, {"charge": "−1", "searched_as": "H⁻ on metal", "starting_structures": "45, of which 12 gave electrons to the conduction band and 6 went to another place or bonding", "hydrogen_is": "H on metal", "hydrogen": [{"nearest_O_Å": 2.439, "its_metals": "In at 1.81 Å (5 O), In at 2.29 Å (5 O), In at 2.42 Å (5 O)", "Bader_charge_e": -0.47}], "from_the_chosen_site_Å": 2.61, "film's_change": {"furthest_move": "O by 1.84 Å", "move_over_0.5_Å": "1 O", "bonds_broken": "1 In–O and 1 Zn–O", "bonds_made": "1 Ga–O"}, "atoms_within_3.5_Å_xyz": "H 0.00 0.00 0.00; In 0.56 -1.50 -0.83; In -2.20 0.36 -0.52; In 0.28 1.49 1.89; O -1.45 1.81 0.76; O -1.76 -1.66 -1.03; Zn 0.40 2.36 -1.31; O 2.57 -0.59 -0.86; O 1.58 2.27 0.34; O 1.88 0.20 2.22; O -1.29 1.61 -2.07; O -1.03 -2.08 1.95; O -0.02 -1.13 -2.92; O 1.42 -2.83 0.62; O -3.08 -0.54 1.21; In 3.21 0.86 0.69", "H's_wavenumbers_cm⁻¹": [1562, 831, 508], "highest_filled_Kohn–Sham_level_with_over_8%_on_H,_where_near_or_over_the_valence_edge_eV": {"r²SCAN": -1.02, "HSE06": -1.9, "DD-PBE0": -2.62, "HISS": -2.73, "HSE06, relaxed": -1.96}, "formation_energy_eV": {"r²SCAN": 1.57, "HSE06": 1.4, "DD-PBE0": 1.07, "HISS": 0.96, "HSE06, relaxed": 1.37}, "of_which_the_images'_correction_in_r²SCAN_eV": 0.1, "to_add_for_a_free_energy_eV": {"for its H, against 0.05 bar of H₂": {"100 °C": 0.29, "250 °C": 0.41}}}, {"charge": "−1", "searched_as": "a hydroxyl beside two trapped electrons", "starting_structures": "99, of which 71 gave electrons to the conduction band, 5 trapped their charge elsewhere in the film and 11 went to another place or bonding", "hydrogen_is": "a hydroxyl", "hydrogen": [{"nearest_O_Å": 1.082, "next_O_Å": 1.38, "between_those_O_Å": 2.46, "nearest_O's_metals": "Ga at 1.95 Å (4 O), Zn at 1.96 Å (4 O), In at 2.43 Å (5 O)", "Bader_charge_e": 0.62}], "trapped_electrons": {"of_the_highest_filled_level": "In with 3 O has 24% (and gains 0.81 e), In with 5 O has 7% (and gains 0.18 e), In with 5 O has 5% (and gains 0.17 e)", "closest_of_those_metals": "In–In at 2.81 Å, against 3.41 in the perfect film"}, "from_the_chosen_site_Å": 2.6, "film's_change": {"furthest_move": "O by 2.69 Å", "move_over_0.5_Å": "4 O, 2 Zn and 1 In", "bonds_broken": "4 In–O and 3 Zn–O", "bonds_made": "3 In–O, 1 Ga–O and 2 Zn–O"}, "atoms_within_3.5_Å_xyz": "H 0.00 0.00 0.00; O -0.37 -0.81 0.61; O 0.42 0.98 -0.88; Zn -0.80 0.13 2.28; Ga 1.13 -2.04 0.77; In 1.28 -0.37 -2.22; O -1.13 -0.49 -2.44; In -2.16 -1.45 -0.89; In 0.96 2.56 0.46; O 2.10 -1.67 -0.73; In -1.45 1.59 -1.80; O -0.21 2.03 2.22; O 2.68 1.43 0.99; O -1.11 3.12 -0.34; O 2.13 -1.42 2.17", "H's_wavenumbers_cm⁻¹": [1649, 1409, 1290], "trapped_electrons'_Kohn–Sham_level_eV": {"r²SCAN": -0.34, "HSE06": -0.9, "DD-PBE0": -1.59, "HISS": -1.42, "HSE06, relaxed": -0.95}, "formation_energy_eV": {"r²SCAN": 0.81, "HSE06": 0.63, "DD-PBE0": 0.32, "HISS": 0.44, "HSE06, relaxed": 0.6}, "of_which_the_images'_correction_in_r²SCAN_eV": 0.07, "relaxed_at_+1,_in_r²SCAN_at_the_lower_cutoff": {"over_the_form_given_at_+1_eV": 0.0, "film's_furthest_atom_from_its_first_place_Å": 0.44}}], "level_(+1/−1)_from_the_conduction_edge_eV": {"r²SCAN": 0.95, "HSE06": 0.79, "DD-PBE0": 0.48, "HISS": 0.53, "HSE06, relaxed": 0.75}, "that_level_with_each_form_at_−1_eV": {"searched as H⁻ on metal": {"r²SCAN": 1.33, "HSE06": 1.18, "DD-PBE0": 0.85, "HISS": 0.79, "HSE06, relaxed": 1.14}, "searched as a hydroxyl beside two trapped electrons": {"r²SCAN": 0.95, "HSE06": 0.79, "DD-PBE0": 0.48, "HISS": 0.53, "HSE06, relaxed": 0.75}}, "stable_charge_at_the_conduction_edge,_before_any_hop": {"r²SCAN": "+1", "HSE06": "+1", "DD-PBE0": "+1", "HISS": "+1", "HSE06, relaxed": "+1"}, "those_methods_agree_on_it": true, "notes": ["In the first form at −1, the film doesn't go back once the defect is undone, but in r²SCAN stays 0.53 eV over where it began."], "note_on_the_runs": "A run of rough relaxations has up to four, with the time of all and the steps of the longest.", "run_times": ["rough r²SCAN relaxations of a search, in our DFT code, 31 runs (168 to 169 atoms): 31 to 603 s each on 8 vCPUs (AMD EPYC, Intel Xeon).", "relaxations with a learned potential, and not DFT, 2 runs (169 atoms): 7 s each on one shared H100.", "r²SCAN relaxation and single point, in our DFT code, 5 runs (168 to 169 atoms): 235 to 683 s each on 8 vCPUs (AMD EPYC, Intel Xeon).", "single points in HSE06, DD-PBE0, HISS, with the search for lower states, in our DFT code, 3 runs (168 to 169 atoms): 38 to 52 s each on one H200.", "HSE06 relaxation and single point, in our DFT code, 3 runs (168 to 169 atoms): 20 to 32 s each on one H200.", "r²SCAN force constants by finite differences, in our DFT code, 3 runs (169 atoms): 256 to 619 s each on 8 vCPUs (AMD EPYC).", "the molecule H₂ in each method, in our DFT code (2 atoms): 44 s on one H200.", "rough r²SCAN relaxations of a search, in our DFT code, 27 runs (168 to 169 atoms): 229 to 5,026 s each on 4 vCPUs (AMD EPYC, Intel Xeon).", "single points in HSE06, DD-PBE0, HISS, with the search for lower states, in our DFT code (169 atoms): 68 s on one H100.", "HSE06 relaxation and single point, in our DFT code (169 atoms): 25 s on one H100.", "single points in r²SCAN, HSE06, DD-PBE0, HISS, with the search for lower states, in our DFT code (168 atoms): 128 s on one H200.", "single points in HSE06, with the search for lower states, in our DFT code (168 atoms): 43 s on one H200."]}